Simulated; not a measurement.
{"formula": "Tl2WCl6", "space_group": "I4/mmm", "property": "electronic permittivity and Born charges", "method": {"name": "HSE06 perturbation theory, with the ions held, on the structure from r²SCAN+U+rVV10 (U = 3 eV on W), in its magnetic order and averaged over that order's domains", "program": "dft", "known_error": "In our tests of HSE06 on 15 magnetic insulators, beside four in which it gave no value or didn't finish, the electronic permittivity was typically 6% from the measured one, and no crystal's mean error was much over 10%, except in two compounds of Eu, whose values were 20 and 51% too high, but no tested crystal had a moment on a 4d or 5d metal."}, "notes": ["The indices and the reflectance, at normal incidence, hold well below the gap and above the vibrations, and the polarisability is by Clausius and Mossotti's relation. A single permittivity is a mean over directions, and the single index and the reflectance follow from the mean electronic permittivity. The principal indices are listed lowest first, and the birefringence is their spread.", "Tensors have x along a and y in the plane of a and b, and a Born tensor is that of the atom at its site's listed position, with a row for each direction of the field. An element's sites are numbered in the structure's order.", "The values leave out spin–orbit coupling.", "The remaining notes are on the crystal's structure and ground state.", "The magnetic orders were compared without spin–orbit coupling, which is strong on W, and can change which is lowest.", "r²SCAN+U+rVV10 can choose the wrong magnetic order, or give one to a crystal that really has none.", "With a U, an order of the d orbitals can distort a crystal far more than it really does."], "caution": "Some of these results are doubtful; see the notes after them.", "values": {"electronic_permittivity": 3.96, "refractive_index": 1.99, "principal_refractive_indices": [1.96, 2.006, 2.006], "birefringence": 0.046, "reflectance_below_the_gap": 0.11, "electronic_polarisability_Å3_per_formula_unit": 27.9, "electronic_permittivity_tensor": [[4.02, 0, 0], [0, 4.02, 0], [0, 0, 3.84]], "born_charges_e": [{"site": "Tl", "mean": 1.86, "tensor": [[1.92, 0, 0], [0, 1.92, 0], [0, 0, 1.75]]}, {"site": "W", "mean": 3.81, "tensor": [[4.27, 0, 0], [0, 4.27, 0], [0, 0, 2.89]]}, {"site": "Cl1", "mean": -1.26, "tensor": [[-1.09, 0, 0], [0, -1.09, 0], [0, 0, -1.61]]}, {"site": "Cl2", "mean": -1.25, "tensor": [[-1.48, -0.46, 0], [-0.46, -1.48, 0], [0, 0, -0.79]]}]}, "structure": {"cell": {"a": 6.8, "c": 10.164}, "sites": [["Tl", "4d", 0, 0.5, 0.25], ["W", "2a", 0, 0, 0], ["Cl", "4e", 0, 0, 0.239], ["Cl", "8h", 0.2467, 0.2467, 0]], "relaxed_in": "r²SCAN+U+rVV10 (U = 3 eV on W)", "starting_structure": "a calculated one from the Materials Project"}, "ground_state": {"method": "r²SCAN+U+rVV10", "program": "dft", "energy_above_hull_meV_per_atom": 0, "magnetic_order": "antiferromagnetic"}, "notes_on_the_results": {"notes": ["Those differ slightly, which adds to the error of any difference between the runs, and can by itself fail a check.", "The field's k-mesh was a little too coarse. So HSE06's response is corrected by half of the change that PBEsol+U shows from that mesh to a converged one, since HSE06's electronic permittivity changed by about that share in our tests. Uncorrected, the mean electronic permittivity is 3.94.", "Where the gap without exact exchange is narrow or closed, as it is here, HSE06's electronic permittivity can be far off.", "The structure's stability wasn't tested in HSE06. In r²SCAN+U+rVV10 a vibration at Γ is imaginary, at 28i cm⁻¹.", "The remaining notes are on the crystal's structure and ground state.", "The crystal's relaxation began in space group Fm-3m with 9 atoms in the primitive cell, and didn't keep that symmetry.", "The gap in r²SCAN+U+rVV10 may be too narrow, but a U on Mo or W can also open a gap in a crystal that is really a metal."]}, "run_times": {"this_property": ["HSE06 single point (18 atoms, 12 k-points, spin-polarised): 16 min on 16 vCPUs (AMD EPYC).", "HSE06 DFPT permittivity and Born charges with their ground state (18 atoms, 12 k-points, spin-polarised): 45 min on 32 vCPUs (AMD EPYC).", "PBEsol+U single point, 4 runs (18 atoms, spin-polarised): from 9 s (12 k-points, light settings) to 16 s (24 k-points) on 4 vCPUs (AMD EPYC), summing to 49 s.", "PBEsol+U single point (18 atoms, 90 k-points, spin-polarised): 12 s on 16 vCPUs (AMD EPYC).", "PBEsol+U search for the lowest filling of the orbitals, 2 runs (18 atoms, 8 k-points, spin-polarised, light settings): 7 to 64 s each on 4 vCPUs (AMD EPYC).", "PBEsol+U single point with band energies, 3 runs (18 atoms, 90 k-points, spin-polarised): from 21 s (bands at 15 k-points) to 27 s (bands at 73 k-points) on 16 vCPUs (AMD EPYC), summing to 74 s.", "PBEsol+U DFPT permittivity and Born charges with their ground state (18 atoms, 12 k-points, spin-polarised): 56 s on 16 vCPUs (AMD EPYC).", "PBEsol+U DFPT permittivity and Born charges with their ground state (18 atoms, 36 k-points, further k-points of its own for the field's response, spin-polarised): 1.7 min on 16 vCPUs (AMD EPYC).", "Together these used 29 vCPU-hours."]}}